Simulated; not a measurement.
{"formula": "Sc2Zr5O13", "space_group": "R3", "property": "refractive index and optical absorption", "method": {"name": "r²SCAN by independent particles, moved to HSE06's gap, without excitons, local fields, phonons or spin–orbit coupling", "program": "dft", "known_error": "In our tests on 54 crystals with direct gaps over 1.2 eV, it missed the refractive index measured below the gap by 3% on average, while Abbe numbers were about a quarter too high, and absorption near the edge was often only half the measured."}, "notes": ["Coordinates of k are in the reciprocal axes of the conventional cell.", "The remaining notes are on the crystal's structure and ground state.", "The gap in r²SCAN is typically 20 to 30% too narrow, by our tests."], "values": {"refractive_index_at_long_wavelengths": 2.11, "electronic_permittivity": 4.47, "refractive_index_at_589_nm": 2.15, "refractive_index_at_589_nm_by_polarisation": {"across c": 2.16, "along c": 2.15}, "birefringence_at_long_wavelengths": 0.005, "birefringence_at_589_nm": 0.005, "abbe_number": 39, "onset_of_direct_absorption_at_1_per_μm_eV": 5.61, "onset_above_band_gap_eV": 0.16, "onset_of_direct_absorption_at_10_per_μm_eV": 6.01, "direct_absorption_at_589_nm_per_μm": 0, "efficiency_of_an_ideal_solar_cell_0.5_μm_thick_by_direct_absorption_percent": 0.0}, "structure": {"cell": {"a": 9.57, "c": 17.37}, "sites": [["Sc", "3a", 0, 0, 0], ["Sc", "9b", 0.0394, 0.2648, 0.6652], ["Zr", "3a", 0, 0, 0.4978], ["Zr", "9b", 0.0356, 0.2266, 0.1703], ["Zr", "9b", 0.1041, 0.705, 0.9905], ["Zr", "9b", 0.1473, 0.7061, 0.4848], ["O", "3a", 0, 0, 0.1358], ["O", "3a", 0, 0, 0.8488], ["O", "9b", 0.0168, 0.8189, 0.4358], ["O", "9b", 0.0245, 0.1953, 0.2945], ["O", "9b", 0.0386, 0.2509, 0.791], ["O", "9b", 0.0728, 0.2387, 0.045], ["O", "9b", 0.1173, 0.7013, 0.8643], ["O", "9b", 0.1468, 0.4659, 0.2189], ["O", "9b", 0.1572, 0.6925, 0.3604], ["O", "9b", 0.1671, 0.7324, 0.6123]], "relaxed_in": "r²SCAN", "starting_structure": "a calculated one from the Materials Project"}, "ground_state": {"method": "r²SCAN", "program": "dft", "energy_above_hull_meV_per_atom": 38, "magnetic_order": "none"}, "notes_on_the_results": {"notes": ["Every transition is moved up by 1.14 eV, which makes the least direct gap 5.56 eV, as in HSE06. The band gap in HSE06 is 5.45 eV, and without phonons nothing is absorbed between the two.", "The transition across r²SCAN's least direct gap, at a point near k = (0.5, −0.09, 0.21), is weak: its Kane energy 2|p|²/m is 0.04 eV, as a mean over polarisations (0.02 across c and 0.09 along c). The first transition at that point whose mean Kane energy is 1 eV or more lies 1.12 eV higher.", "Some polarisation reaches 1 per μm at 5.57 eV, and at 5.67 eV all of them do, a spread of 0.10 eV. By axis, it is first reached at 5.67 eV across c and 5.57 eV along c. In between, the strongest absorption falls back to 1.5 per μm, at 5.66 eV.", "Up to 13 eV, the mean ε₂, smoothed, has a peak of 7.7 at 10.2 eV.", "The onsets share the error of HSE06's gap. In our tests on crystals other than halides to which it gave 4 to 6 eV, HSE06 missed 14 measured band gaps by 0.4 eV on average, nearly always too narrow, and 28 edges of absorption by as much, either way."]}, "run_times": {"this_property": ["HSE06 single point with band energies (40 atoms, 3×3×3 k-mesh, bands at 4 k-points): 69 s on 16 vCPUs (AMD EPYC).", "r²SCAN single point with independent-particle optics, 2 runs (40 atoms, 50 k-points): 34 s (1 k-point for the optics, 134 empty bands) and 9.7 min (176 empty bands) on 16 vCPUs (AMD EPYC).", "Together these used 3.1 vCPU-hours."]}}